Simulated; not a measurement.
{"formula": "NbS2F2", "space_group": "P-1", "property": "relaxed structure and formation energy", "method": {"name": "r²SCAN+rVV10", "program": "dft", "known_error": "On layered crystals in our tests, it missed measured formation enthalpies by 0.08 eV per atom and volumes by 1.9% on average; but in 131 F-rich crystals, r²SCAN+rVV10, mostly without a U, made every volume smaller than the measured one, by 6% on average. Its competing phases and elements may have used any of our builds. Put on one zero, their energies agreed within 0.13 meV per atom in nine of ten, but about one magnetic run in fifty ended in another state."}, "notes": ["A learned potential took the relaxation's first steps, and DFT finished it. No distortion of lower symmetry was looked for, except any that an order of spins or orbitals brings, so the crystal may be unstable against one.", "The hull is built from a list of measured and predicted phases of these elements, in the same method. Most of those were relaxed by a learned potential and then loosely by DFT, which in a few left the potential's cell as it was.", "In our tests the cohesive energies of 22 transition metals missed by 0.4 eV per atom on average, and a compound carries its elements' errors in proportion.", "A label such as S1 counts that element's sites, in the structure's order.", "The formation energy is relative to bcc Nb, orthorhombic S₈ and F₂ molecules.", "Our list of phases has no other structure of this formula, so none was compared.", "The gap in r²SCAN+rVV10 is typically 20 to 30% too narrow, by our tests."], "values": {"formation_energy_eV_per_atom": -2.066, "energy_above_hull_meV_per_atom": 14, "cohesive_energy_eV_per_atom": 5.01, "band_gap_eV": 1.77, "gap_is_direct": false, "least_direct_gap_eV": 1.84, "density_g_per_cm3": 3.91, "volume_Å3_per_atom": 16.56, "magnetic_order": "none", "dimensions_of_bonding": 2, "is_polar": false, "nearest_neighbours_Å": {"S–S": 2.02, "Nb–F": 2.11}, "neighbours": {"Nb": "4 F (2 at 2.11 and 2 at 2.14 Å), 4 S (1 at 2.48, 1 at 2.49 and 2 at 2.50 Å) and 1 Nb at 2.86 Å", "S1": "1 S at 2.02 Å and 2 Nb at 2.50 Å", "S2": "1 S at 2.02 Å and 2 Nb at 2.48 and 2.49 Å", "F1": "2 Nb at 2.11 and 2.14 Å (113° apart)", "F2": "2 Nb at 2.11 and 2.14 Å (113° apart)"}, "lowest_mixture_of_other_formulas": [{"formula": "NbF5", "space_group": "C2/m", "share_of_atoms": 0.48, "formation_energy_eV_per_atom": -3.36, "structure_is_from": "the Materials Project"}, {"formula": "NbS3", "space_group": "P2_1/m", "share_of_atoms": 0.48, "formation_energy_eV_per_atom": -0.973, "structure_is_from": "the Materials Project"}, {"formula": "S", "share_of_atoms": 0.04}], "energy_above_that_mixture_meV_per_atom": 14}, "structure": {"cell": {"a": 5.3, "b": 5.846, "c": 6.778, "alpha": 97.71, "beta": 109.86, "gamma": 116.85}, "sites": [["Nb", "2i", 0.1379, 0.2746, 0.5001], ["S", "2i", 0.2032, 0.9199, 0.3135], ["S", "2i", 0.2333, 0.1412, 0.8391], ["F", "2i", 0.2111, 0.6483, 0.6784], ["F", "2i", 0.3615, 0.4991, 0.3215]], "relaxed_in": "r²SCAN+rVV10", "before_relaxation": {"source": "a guess, made by putting other elements into another crystal's structure, and relaxing or resizing it with learned potentials", "space_group": "P-1", "cell": {"a": 5.34, "b": 5.796, "c": 7.016, "alpha": 94.13, "beta": 110.07, "gamma": 117.32}, "sites": [["Nb", "2i", 0.1352, 0.2703, 0.4993], ["S", "2i", 0.2112, 0.9355, 0.322], ["S", "2i", 0.2139, 0.1154, 0.8238], ["F", "2i", 0.1988, 0.632, 0.6699], ["F", "2i", 0.3735, 0.5118, 0.3301]]}}, "notes_on_the_results": {"notes": ["Through its 4 S and 4 F, Nb shares a face with 1 Nb, and edges with 2 Nb.", "The strongest bonds, judged by their lengths, form layers, and the shortest contact between those is S–F at 3.16 Å.", "No moments survive from a start with parallel spins.", "The band gap is indirect, from a point near k = (0.25, 0.16, −0.5) to a point near k = (−0.04, 0.01, 0.24). The least direct gap lies at a point near k = (0.12, 0.1, −0.39). Here k is in the reciprocal axes of the conventional cell."]}, "run_times": {"relaxation_and_ground_state": ["The learned potential PET-MAD, first guess at the structure, which DFT may not use (10 atoms): 14 s on 4 vCPUs (AMD EPYC).", "r²SCAN+rVV10 single point (10 atoms, 60 k-points, spin-polarised): 6 s on 16 vCPUs (AMD EPYC).", "r²SCAN+rVV10 relaxation, 2 runs (10 atoms): 11 s (60 k-points, 9 steps) and 12 s (280 k-points, 2 steps) on 16 vCPUs (AMD EPYC).", "r²SCAN+rVV10 single point with band energies (10 atoms, 60 k-points, bands at 204 k-points): 8 s on 16 vCPUs (AMD EPYC).", "r²SCAN+rVV10 single point with band energies, 2 runs (10 atoms, 60 k-points): 7 s (bands at 15 k-points) and 10 s (bands at 45 k-points) on 4 vCPUs (AMD EPYC).", "Together these used 12 vCPU-minutes."]}}